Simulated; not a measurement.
{"material": "amorphous Hf₆₁Nb₃₄Si₅ oxide", "nominal_atomic_percent": {"Hf": 19.24, "Nb": 10.73, "O": 68.45, "Si": 1.58}, "how_its_cells_were_made": "The learned potential PET-MAD-S 1.6 cooled 6 melts of about 100 atoms (starting temperature 4200 to 4500 K) at 92 to 99 K/ps, with its pressure corrected to DFT's, to 45% of their starting temperature, and then to 300 K in a few ps. VASP, in r²SCAN+rVV10 without spin, then relaxed each glass's atoms and volume at 0 K. Springs kept the hot anions from pairing. So fast a quench leaves more disorder than a real glass has, and the composition may really crystallise or unmix.", "cells": 6, "density": {"method": "The volume that VASP's r²SCAN+rVV10 gave after the learned potential's quench.", "known_error": "It was 4% from the measured density (root mean square) in 45 oxide glasses and dense films.", "g_per_cm3": 7.06}, "thermal_conductivity": {"method": "Calculated by the harmonic theory of Allen and Feldman, in r²SCAN+rVV10 without spin, by our plane-wave PAW DFT code. That relaxed each cell's atoms again at its volume, to 0.003 eV/Å, and found its force constants by perturbation theory, at 500 eV and Γ. They were interpolated to 4×4×4 wavevectors, with the long-ranged forces of the Born charges. A mode's diffusivity sums its couplings to the others by the heat flux, and we gave that sum's delta function a Gaussian's standard deviation of 1.1 to 1.2 meV, which is four spacings of the lower half of the modes. The modes have Bose–Einstein statistics, and the structure is frozen at every temperature. Anharmonicity, the long free paths of sound waves, any electrons' heat and a film's interfaces are left out.", "known_error": "It usually reads low, and it failed its check on films. For about 55 bulk oxide glasses at room temperature, it gave a median 0.8 of the measured value, and 0.65 to 1.1 for eight in ten. About a quarter of those were measured as diffusivities, which we multiplied by our own heat capacities. For 19 oxide and nitride films the median was 0.8 too, but that range was 0.5 to 1.6, and it predicted the changes between one laboratory's films no better than assuming none. In–Zn and In–Ga–Zn oxides read 0.45 to 0.75, and no oxide of Hf or Zr could be checked. Other temperatures are nearly unchecked, and the cold values can be much lower still, as Si₃N₄'s was at 100 K.", "numerical_tests": "In tests on three to fourteen oxide cells each, other k-points, a higher cutoff or HSE06 moved the value at 300 K by under 2%. Twice the atoms moved Al₂O₃'s by 2%, and SiO₂'s by −1 ± 8%. VASP's force constants, with our own sum, agreed within 3% in two cells.", "cautions": ["Some of these results are doubtful; see the notes after them."], "at_300_k_w_per_m_k": 0.753, "its_standard_error_over_the_cells": 0.03, "by_cell_at_300_k_w_per_m_k": {"1": 0.618, "2": 0.718, "3": 0.772, "4": 0.822, "5": 0.841, "6": 0.747}, "thermal_diffusivity_at_300_k_mm2_per_s": 0.321, "by_temperature_w_per_m_k": {"100 K": 0.37, "150 K": 0.509, "200 K": 0.615, "250 K": 0.694, "300 K": 0.753, "400 K": 0.829, "500 K": 0.872, "600 K": 0.899}, "notes_on_the_results": {"cautions": ["In cell 3, some interpolated modes away from Γ are imaginary, and are left out."]}}, "minimum_thermal_conductivity": {"method": "Cahill and Pohl's formula, for comparison, with the speeds of sound from Voigt's averages of VASP's r²SCAN+rVV10 elastic constants. For those a learned potential proposed how the ions follow a strain.", "known_error": "For about 75 oxides and nitrides, the value at 300 K was a median 1.0 times the measured one, and 0.7 to 1.6 for eight in ten. Such cells' Young's moduli average about a fifth under the measured ones, so the speeds are probably a tenth low.", "longitudinal_and_transverse_speeds_km_per_s": [4.52, 2.42], "at_300_k_w_per_m_k": 0.86, "at_high_temperature_w_per_m_k": 0.94}, "thermodynamics": {"method": "Our harmonic sums over the same r²SCAN+rVV10 modes of our DFT code, at constant volume.", "known_error": "They weren't checked against measurements. They leave out anharmonicity, expansion, the glass transition and the configurational entropy.", "heat_capacity_j_per_g_k": {"100 K": 0.139, "150 K": 0.207, "200 K": 0.261, "250 K": 0.302, "300 K": 0.332, "400 K": 0.372, "500 K": 0.395, "600 K": 0.41}, "vibrational_entropy_at_300_k_j_per_k_and_mole_of_atoms": 19.7, "zero_point_energy_mev_per_atom": 71.3}, "vibrations": {"method": "Our sums over the same harmonic r²SCAN+rVV10 modes and Allen–Feldman diffusivities of our DFT code, with the cells pooled. A participation ratio is 1 where all atoms share a mode's energy equally.", "known_error": "They weren't checked against measurements. In four cells of various glasses, VASP's wavenumbers agreed within about 5 cm⁻¹ (root mean square). So small a cell describes the lowest band poorly, and overstates a localised mode's participation ratio.", "columns": ["per cent of the modes", "their mean diffusivity in mm²/s", "per cent of the conductivity at 300 K", "their mean participation ratio at Γ", "per cent of the infrared intensity at Γ, by the Born charges of every cell"], "by_wavenumber_per_cm": {"0 to 100": [9.5, 0.524, 20.7, 0.23, 0.8], "100 to 200": [18.1, 0.35, 25.6, 0.32, 5.0], "200 to 300": [16.1, 0.277, 16.7, 0.39, 13.0], "300 to 400": [13.6, 0.267, 12.2, 0.35, 17.9], "400 to 500": [12.9, 0.252, 9.4, 0.3, 19.2], "500 to 600": [10.6, 0.262, 6.8, 0.26, 15.7], "600 to 700": [7.2, 0.319, 4.5, 0.26, 12.7], "700 to 800": [5.1, 0.341, 2.8, 0.22, 7.4], "800 to 900": [4.2, 0.207, 1.1, 0.15, 4.1], "900 to 1000": [2.1, 0.096, 0.2, 0.06, 3.1], "1000 to 1100": [0.5, 0.061, 0.0, 0.02, 1.0], "1100 to 1200": [0.1, 0.095, 0.0, 0.02, 0.2]}}, "dielectric_response": {"method": "Perturbation theory in r²SCAN+rVV10 by our DFT code, on a shifted 2×2×2 mesh, with the ions' part from the harmonic modes at Γ. One soft mode can dominate that part in a cell, so these are medians over every cell.", "known_error": "These weren't themselves checked against measurements. In 356 oxide cells both constants were a median 2% above those of a method in VASP, whose static constant erred by about 25% against measured oxides. That one was 1.6 to 1.8 times too high for five of nine films with much La or Zr, and only 0.4 to 0.6 of the four highest measured constants, those of Nb₂O₅, SrTa₂O₆, LaLuO₃ and a bismuth borate.", "electronic_dielectric_constant": 4.35, "static_dielectric_constant": 19.6, "mean_born_charges_e": {"Hf": 5.12, "Nb": 5.82, "O": -2.44, "Si": 3.66}}, "run_times": ["r²SCAN+rVV10 relaxation, perturbation theory with a field and Allen–Feldman sums in our DFT code, 6 runs (98 to 102 atoms): 683 to 938 s each on 16 vCPUs (AMD EPYC, Intel Xeon)."]}